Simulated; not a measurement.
{"formula": "NdBO3", "space_group": "Pnma", "property": "orbital make-up of the electronic states", "method": {"name": "r²SCAN, with Löwdin's projections of the states", "program": "our DFT code", "known_error": "In our tests on 61 crystals, our DFT code and VASP agreed within 0.05 eV on a centre and 1 point on a share nine times in ten, but another choice of orbitals often changes a share by 10 to 60% of itself, and typically moves a centre by 0.1 eV, or by 0.3 for an early metal's d and 0.7 for a metal's p."}, "notes": ["Our DFT code projects the states on free atoms' orbitals, made orthogonal by Löwdin's method, and our own script averages over energy, so counts and shares are approximate.", "A shell's centre is the mean energy of the middle 80% of its filled states, over all its element's atoms, and its marks are the means around their 10% and 90% points. Its count includes its share of the bonds, so a formally empty shell has one too.", "What a shell has below the lowest energy that is counted, as in the 2s bands of N, O and F, is left out, so its count can be short.", "Energies are from the valence-band top, and states are counted down to −12 eV. A shell may have gaps between its marks, so its centre is a mean and needn't be a level. Weight in a distant band can pull a mark far out, and the centre too.", "The shares of the highest filled and the lowest empty state are means over any states that are degenerate with them. Those within 0.3 eV can differ, since a flatter band nearby can outweigh that state.", "The rest of the states lies in shells that aren't named, such as most elements' outer s, or in no orbital, as between the atoms. Most metals' empty p shells aren't projected on, so their neighbours' counts and shares take in part of that weight.", "The d shell of Nd is wide enough to take in part of the neighbours' states, so its weight in the filled states can be too high.", "The remaining notes are on the crystal's structure and ground state.", "Nd is calculated as trivalent, with its 4f electrons held in the core, so their moment and levels are left out. Its PAW file is pslibrary's, regenerated with an added f projector that was set by agreement with VASP.", "The gap in r²SCAN is usually too narrow, but the 4f levels that are left out, above all Pr's and Tb's, can really lie inside a wide gap, and make the real one narrower still."], "values": {"filled_shells": {"Nd 5d": {"electrons_per_atom": 1.1, "centre_eV": -2.9, "lower_mark_eV": -5.4, "upper_mark_eV": -1.0}, "B 2p": {"electrons_per_atom": 1.0, "centre_eV": -4.28, "lower_mark_eV": -5.2, "upper_mark_eV": -2.8}, "O 2p": {"electrons_per_atom": 4.9, "centre_eV": -2.51, "lower_mark_eV": -5.2, "upper_mark_eV": -0.8}}, "shares_within_0.3_eV_of_the_valence_band_top_percent": {"O 2p": 97, "Nd 5d": 2, "the rest": 1}, "shares_within_0.3_eV_of_the_conduction_band_bottom_percent": {"Nd 5d": 85, "O 2p": 7, "B 2p": 4, "the rest": 4}, "shares_of_the_highest_filled_state_percent": {"O 2p": 99, "the rest": 1}, "shares_of_the_lowest_empty_state_percent": {"Nd 5d": 88, "O 2p": 6, "B 2p": 2, "the rest": 4}}, "structure": {"cell": {"a": 5.744, "b": 5.048, "c": 8.1}, "sites": [["Nd", "4c", 0.2422, 0.25, 0.0848], ["B", "4c", 0.0832, 0.25, 0.7377], ["O", "4c", 0.099, 0.25, 0.5696], ["O", "8d", 0.0876, 0.0157, 0.8235]], "relaxed_in": "r²SCAN", "starting_structure": "a measured one from the Crystallography Open Database"}, "ground_state": {"method": "r²SCAN", "program": "our DFT code", "energy_above_hull_meV_per_atom": 0, "magnetic_order_without_4f_moments": "none"}, "run_times": {"this_property": ["Our DFT code, r²SCAN single point with density of states (20 atoms, 75 k-points, 770-point k-mesh for the density of states): 23 s on 16 vCPUs (AMD EPYC)."]}}